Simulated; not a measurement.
{"formula": "Hf2Mn", "space_group": "Fd-3m", "property": "magnetic moments under pressure", "method": {"name": "r²SCAN, from cells of slightly less and more volume with the shape and atoms relaxed, at 0 K", "program": "dft", "known_error": "In our tests of r²SCAN on three strongly magnetic metals, the net moment's fall with pressure was within 12% of the measured one in two of them, but three times too small in YFe₂, and in 29 crystals whose d ln m/d ln V was 1 or more, another meta-GGA found no magnetic order in half, and typically differed by a factor of two in the rest."}, "notes": ["r²SCAN can give V, Cr or Mn moments that are too large, or that the real metal lacks, and may then make it far too soft. In one test, on ten metals in which a third or more of the atoms were of those elements and had at least 1 μB, three bulk moduli were 24 to 43% below the measured ones, and the rest within 18%.", "The values leave out spin–orbit coupling.", "The remaining notes are on the crystal's structure and ground state.", "r²SCAN can give a metal moments that are too large, or that the real one lacks, and can choose the wrong order.", "r²SCAN's large moments on Mn made several metals' volumes over 5% too large in our tests."], "caution": "The crystal's structure or ground state is in some doubt; see the notes after the results.", "structure": {"origin_choice": 2, "cell": {"a": 12.25}, "sites": [["Hf", "16c", 0, 0, 0], ["Hf", "48f", 0.4363, 0.125, 0.125], ["Mn", "32e", 0.2113, 0.2113, 0.2113]], "relaxed_in": "r²SCAN", "starting_structure": "a calculated one from the Materials Project"}, "values": {"log_moment_slope_with_log_volume": 1.55, "hydrostatic_bulk_modulus_GPa": 98.3}, "ground_state": {"method": "r²SCAN", "program": "dft", "energy_above_hull_meV_per_atom": 37, "magnetic_order": "antiferromagnetic"}, "notes_on_the_results": {"notes": ["With 2% less and more volume (steps of 0.02 in ln V), and the shape and atoms relaxed, in the same magnetic order, the pressure changes by +2.03 and −1.90 GPa, which is a bulk modulus of 98.3 GPa.", "The integral of the spin density's size, which is 1.38 μB per atom, changes by −3.19% when squeezed and by +3.00% when stretched, so d ln m/d ln V is 1.55.", "The remaining notes are on the crystal's structure and ground state.", "Learned potentials relaxed some other structures of this formula and put them higher, and DFT didn't calculate them, so one may still be lower.", "In its magnetic order, a distortion strains the crystal by up to 0.4% and shifts atoms by up to 0.03 Å, which is averaged out in the structure that is given."]}, "run_times": {"this_property": ["r²SCAN relaxation in a fixed cell, 5 runs (24 atoms, 192 k-points, spin-polarised): from 97 s (1 step) to 13 min (4 steps) on 16 vCPUs (AMD EPYC), summing to 23 min."]}}